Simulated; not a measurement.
{"material": "Cd(0001) on SrO-ended SrTiO₃(001) (cubic perovskite structure)", "family": "metal films on oxides and halides", "design": {"metal": "Cd(0001)", "substrate": "SrTiO3(001):SrO"}, "interface": "Cd(0001) on SrO-ended SrTiO₃(001) (cubic perovskite structure)", "metal_structure": "hcp", "model": "A clean film on a clean face, at 0 K. It is strained to a common cell with at least six of its atoms to a layer, and never to a smaller one or a multiple of that, even where the two lattices match, so it usually meets the face at many different sites. The work of adhesion is the work to part them, or twice the metal's surface energy if that is less. The contact angle follows from it by the Young–Dupré equation.", "method": "r²SCAN+rVV10 with PAW at 450 eV, in the DFT code. The learned potential PET-MAD searched for the face's reconstruction and the film's placing, and DFT relaxed the lowest that it found, with the ceramic's lower half held and the film's outer layers rigid. There is no dipole correction. Each material's crystal and surface energy, and an insulator's band edges, were calculated once beforehand, and aren't among this design's timed runs.", "check_against_measurements": {"summary": "The work of adhesion was compared with published wetting, mostly read at second hand (Harding 1970, Ogino 1973, Li 1992, Gladkikh 2015, and others). Nearly all is of liquid drops, whose works were divided by 0.78, the median ratio of the liquids' measured tensions to the calculated surface energies. On 46 pairs, changes were 0.73 J/m² off, against 0.84 for predicting none, but changes of substrate alone were no better than predicting none, and Fe, Co and Ni on silica came out about 1 J/m² too low. So the least change is supported only for a change of metal. A single contact angle, fitted to all pairs, does better, at 0.60. Pairs that reacted in the laboratory were left out, though some are allowed here, such as Ti on MgO. The angle was not scored, and the height and the barrier are unchecked. Three pairs that were found later, on Y₂O₃ and BaTiO₃, were missed by 0.4 to 0.6 J/m², and leave those figures nearly as they are. Only 16 of the listed crystals were compared, so the rest are unchecked, as are films of Sb, Bi and compounds.", "properties": {"work of adhesion": {"bar": "missed, with an error in a change of 0.73 J/m² where at most 0.45 was allowed, and 73% of signs right where 80% were needed", "least_change_taken_as_resolved": "0.8 J/m²"}}, "failed": {"a work of adhesion's change between two substrates": "an error in a change of 0.68 J/m², against a bar of 0.45 and 0.60 for predicting no change"}}, "warnings": ["There is no Hubbard U, and no spin unless the metal is a magnet, so electrons that pass to the oxide's cations are poorly described."], "work_of_adhesion_J_per_m2": 0.63, "work_to_part_J_per_m2": 0.63, "work_to_part_before_sides_relax_J_per_m2": 0.8, "work_to_part_by_PET_MAD_J_per_m2": 0.34, "given_back_as_sides_relax_J_per_m2": {"film": 0.13, "ceramic": 0.04}, "contact_angle_degrees": 68, "metal_surface_energy_J_per_m2": 0.46, "ceramic_surface_energy_mean_of_both_faces_J_per_m2": 1.43, "first_layer_above_highest_ceramic_atom_angstrom": 2.9, "first_layer_to_nearest_ceramic_atom": {"Cd–Sr": {"least_angstrom": 3.37, "mean_angstrom": 3.53, "film_atoms": 12, "film_atoms_near_the_least": 11, "near_means_within_angstrom": 0.35}, "Cd–O": {"least_angstrom": 2.4, "mean_angstrom": 3.34, "film_atoms": 12, "film_atoms_near_the_least": 4, "near_means_within_angstrom": 0.35}, "Cd–Ti": {"least_angstrom": 4.35, "mean_angstrom": 5.11, "film_atoms": 12, "film_atoms_near_the_least": 4, "near_means_within_angstrom": 0.35}}, "in_the_top_angstrom_of_a_cell_of_the_bare_face": "1 O and 1 Sr", "area_angstrom2": 91.1, "film_principal_strains": [0.0321, -0.0362], "angle_as_laid_between_film_shortest_in_plane_bond_and_face_shortest_repeat_degrees": 0.0, "k_mesh": [3, 3, 1], "electron_barrier_with_HSE06_edges_eV": 1.04, "ceramic_HSE06_gap_on_its_mesh_eV": 3.36, "barrier_range_over_the_middle_atoms_eV": 0.21, "barrier_definition": "The bulk's HSE06 conduction edge, lined up on the electrostatic potential at the slab's middle atoms, less the slab's r²SCAN+rVV10 Fermi level. The range is the span of those atoms' line-ups. That span is between single sites of a thin, relaxed slab, and isn't the mean's error. In 173 test designs the innermost atoms alone moved the mean by at most about 0.25 eV.", "bulk_HSE06_and_r2SCAN_edges_seconds_on_16_CPUs": 19, "structure_relaxed_by_PET_MAD": {"cell_angstrom": [[3.897, 7.794, 0.0], [-7.794, 7.794, 0.0], [0.0, 0.0, 32.402]], "elements": ["Sr", "Sr", "Sr", "Sr", "Sr", "Sr", "O", "O", "O", "O", "O", "O", "Ti", "Ti", "Ti", "Ti", "Ti", "Ti", "O", "O", "O", "O", "O", "O", "O", "O", "O", "O", "O", "O", "Sr", "Sr", "Sr", "Sr", "Sr", "Sr", "O", "O", "O", "O", "O", "O", "Ti", "Ti", "Ti", "Ti", "Ti", "Ti", "O", "O", "O", "O", "O", "O", "O", "O", "O", "O", "O", "O", "Sr", "Sr", "Sr", "Sr", "Sr", "Sr", "O", "O", "O", "O", "O", "O", "Ti", "Ti", "Ti", "Ti", "Ti", "Ti", "O", "O", "O", "O", "O", "O", "O", "O", "O", "O", "O", "O", "Cd", "Cd", "Cd", "Cd", "Cd", "Cd", "Cd", "Cd", "Cd", "Cd", "Cd", "Cd", "Cd", "Cd", "Cd", "Cd", "Cd", "Cd", "Cd", "Cd", "Cd", "Cd", "Cd", "Cd", "Cd", "Cd", "Cd", "Cd", "Cd", "Cd", "Cd", "Cd", "Cd", "Cd", "Cd", "Cd", "Cd", "Cd", "Cd", "Cd", "Cd", "Cd", "Cd", "Cd", "Cd", "Cd", "Cd", "Cd"], "positions_angstrom": [[-3.89, 3.891, 15.145], [-3.907, 7.743, 15.03], [-3.9, 11.698, 15.116], [-7.803, 7.842, 15.037], [-0.026, 3.907, 15.144], [-0.009, 7.795, 15.08], [1.955, 9.778, 15.218], [-1.945, 5.815, 15.217], [-1.962, 9.689, 15.297], [-1.982, 13.687, 15.268], [-5.813, 9.689, 15.282], [1.956, 5.914, 15.298], [-1.962, 1.966, 13.355], [-1.953, 5.832, 13.354], [-1.958, 9.739, 13.343], [-5.861, 5.84, 13.351], [-5.848, 9.752, 13.344], [1.939, 5.854, 13.346], [-0.01, 9.75, 13.318], [-3.908, 5.83, 13.307], [-3.894, 9.749, 13.311], [-3.904, 13.634, 13.307], [0.013, 1.963, 13.309], [0.01, 5.839, 13.314], [-1.948, 3.898, 13.269], [-1.949, 7.793, 13.293], [-1.955, 11.686, 13.367], [-5.846, 7.795, 13.274], [-5.842, 11.696, 13.378], [1.947, 7.797, 13.291], [-3.893, 3.9, 11.3], [-3.898, 7.785, 11.292], [-3.899, 11.694, 11.296], [-0.007, 0.006, 11.293], [-0.013, 3.897, 11.3], [-0.003, 7.794, 11.296], [-1.949, 1.944, 11.324], [-1.947, 5.85, 11.324], [-1.951, 9.757, 11.352], [-5.854, 5.824, 11.342], [-5.837, 9.766, 11.348], [1.95, 5.829, 11.352], [-1.949, 1.949, 9.406], [-1.949, 5.846, 9.406], [-1.949, 9.743, 9.406], [-5.846, 5.846, 9.406], [-5.846, 9.743, 9.406], [1.948, 5.846, 9.406], [0.0, 9.743, 9.406], [-3.897, 5.846, 9.406], [-3.897, 9.743, 9.406], [-3.897, 13.64, 9.406], [0.0, 1.949, 9.406], [-0.0, 5.846, 9.406], [-1.949, 3.897, 9.406], [-1.949, 7.794, 9.406], [-1.949, 11.691, 9.406], [-5.846, 7.794, 9.406], [1.948, 3.897, 9.406], [1.948, 7.794, 9.406], [-3.884, 3.912, 7.338], [-3.884, 7.809, 7.338], [-3.884, 11.706, 7.338], [-7.781, 7.809, 7.338], [0.014, 3.912, 7.338], [0.014, 7.809, 7.338], [1.937, 9.734, 7.431], [-1.96, 5.836, 7.431], [-1.96, 9.734, 7.431], [-1.96, 13.63, 7.431], [-5.857, 9.734, 7.431], [1.937, 5.836, 7.431], [-1.901, 1.997, 5.595], [-1.901, 5.894, 5.595], [-1.901, 9.791, 5.595], [-5.798, 5.894, 5.595], [-5.798, 9.791, 5.595], [1.996, 5.894, 5.595], [-0.046, 9.705, 5.501], [-3.943, 5.808, 5.501], [-3.943, 9.705, 5.501], [-3.943, 13.602, 5.501], [-0.046, 1.911, 5.501], [-0.046, 5.808, 5.501], [-1.991, 3.857, 5.5], [-1.991, 7.754, 5.5], [-1.991, 11.651, 5.5], [-5.888, 7.754, 5.5], [1.906, 3.857, 5.5], [1.906, 7.754, 5.5], [-4.281, 16.62, 18.576], [-2.468, 14.128, 17.777], [-1.002, 11.764, 18.763], [-7.212, 16.859, 18.52], [-5.599, 14.029, 17.683], [-3.962, 11.691, 18.707], [-2.265, 9.355, 17.651], [-8.491, 14.274, 18.487], [-6.927, 11.606, 18.743], [-5.427, 9.299, 17.666], [0.297, 14.597, 18.559], [-5.919, 19.475, 18.567], [-5.796, 17.66, 21.291], [-4.187, 15.05, 21.23], [-2.582, 12.515, 21.339], [-0.935, 9.88, 21.317], [-7.103, 15.073, 21.247], [-5.506, 12.496, 21.309], [-3.842, 9.865, 21.232], [-2.24, 7.32, 21.229], [-8.43, 12.492, 21.364], [-2.86, 17.636, 21.312], [-1.287, 15.106, 21.149], [0.352, 12.512, 21.407], [-4.263, 16.82, 24.116], [-2.639, 14.222, 24.116], [-1.016, 11.624, 24.116], [-7.186, 16.82, 24.116], [-5.562, 14.222, 24.116], [-3.938, 11.624, 24.116], [-2.315, 9.026, 24.116], [-8.485, 14.222, 24.116], [-6.861, 11.624, 24.116], [-5.237, 9.026, 24.116], [0.283, 14.222, 24.116], [-5.887, 19.418, 24.116], [-5.779, 17.686, 26.902], [-4.155, 15.088, 26.902], [-2.531, 12.49, 26.902], [-0.907, 9.892, 26.902], [-7.078, 15.088, 26.902], [-5.454, 12.49, 26.902], [-3.83, 9.892, 26.902], [-2.206, 7.294, 26.902], [-8.377, 12.49, 26.902], [-2.856, 17.686, 26.902], [-1.232, 15.088, 26.902], [0.392, 12.49, 26.902]]}, "structure_relaxed_by_DFT": {"cell_angstrom": [[3.897, 7.794, 0.0], [-7.794, 7.794, 0.0], [0.0, 0.0, 32.402]], "elements": ["Sr", "Sr", "Sr", "Sr", "Sr", "Sr", "O", "O", "O", "O", "O", "O", "Ti", "Ti", "Ti", "Ti", "Ti", "Ti", "O", "O", "O", "O", "O", "O", "O", "O", "O", "O", "O", "O", "Sr", "Sr", "Sr", "Sr", "Sr", "Sr", "O", "O", "O", "O", "O", "O", "Ti", "Ti", "Ti", "Ti", "Ti", "Ti", "O", "O", "O", "O", "O", "O", "O", "O", "O", "O", "O", "O", "Sr", "Sr", "Sr", "Sr", "Sr", "Sr", "O", "O", "O", "O", "O", "O", "Ti", "Ti", "Ti", "Ti", "Ti", "Ti", "O", "O", "O", "O", "O", "O", "O", "O", "O", "O", "O", "O", "Cd", "Cd", "Cd", "Cd", "Cd", "Cd", "Cd", "Cd", "Cd", "Cd", "Cd", "Cd", "Cd", "Cd", "Cd", "Cd", "Cd", "Cd", "Cd", "Cd", "Cd", "Cd", "Cd", "Cd", "Cd", "Cd", "Cd", "Cd", "Cd", "Cd", "Cd", "Cd", "Cd", "Cd", "Cd", "Cd", "Cd", "Cd", "Cd", "Cd", "Cd", "Cd", "Cd", "Cd", "Cd", "Cd", "Cd", "Cd"], "positions_angstrom": [[-3.874, 3.887, 15.112], [-3.891, 7.735, 15.001], [-3.89, 11.687, 15.092], [-7.8, 7.834, 15.006], [-0.025, 3.895, 15.114], [0.002, 7.79, 15.06], [1.943, 9.77, 15.194], [-1.949, 5.81, 15.194], [-1.97, 9.672, 15.275], [-1.993, 13.689, 15.244], [-5.798, 9.669, 15.264], [1.968, 5.917, 15.283], [-1.953, 1.958, 13.335], [-1.94, 5.826, 13.333], [-1.948, 9.73, 13.32], [-5.852, 5.835, 13.324], [-5.835, 9.741, 13.325], [1.951, 5.848, 13.322], [-0.013, 9.746, 13.289], [-3.91, 5.827, 13.279], [-3.894, 9.74, 13.277], [-3.906, 13.633, 13.276], [0.012, 1.958, 13.29], [0.011, 5.833, 13.293], [-1.949, 3.893, 13.24], [-1.947, 7.788, 13.263], [-1.956, 11.682, 13.342], [-5.848, 7.791, 13.246], [-5.84, 11.69, 13.36], [1.945, 7.792, 13.262], [-3.888, 3.896, 11.288], [-3.892, 7.784, 11.283], [-3.895, 11.689, 11.288], [-0.004, 0.005, 11.285], [-0.009, 3.893, 11.289], [0.0, 7.792, 11.286], [-1.949, 1.94, 11.311], [-1.946, 5.85, 11.311], [-1.952, 9.756, 11.337], [-5.856, 5.822, 11.329], [-5.84, 9.766, 11.335], [1.948, 5.823, 11.341], [-1.949, 1.949, 9.406], [-1.949, 5.846, 9.406], [-1.949, 9.743, 9.406], [-5.846, 5.846, 9.406], [-5.846, 9.743, 9.406], [1.948, 5.846, 9.406], [0.0, 9.743, 9.406], [-3.897, 5.846, 9.406], [-3.897, 9.743, 9.406], [-3.897, 13.64, 9.406], [0.0, 1.949, 9.406], [0.0, 5.846, 9.406], [-1.949, 3.897, 9.406], [-1.949, 7.794, 9.406], [-1.949, 11.691, 9.406], [-5.846, 7.794, 9.406], [1.948, 3.897, 9.406], [1.948, 7.794, 9.406], [-3.884, 3.912, 7.338], [-3.884, 7.809, 7.338], [-3.884, 11.706, 7.338], [-7.781, 7.809, 7.338], [0.014, 3.912, 7.338], [0.014, 7.809, 7.338], [1.937, 9.734, 7.431], [-1.96, 5.836, 7.431], [-1.96, 9.734, 7.431], [-1.96, 13.63, 7.431], [-5.857, 9.734, 7.431], [1.937, 5.836, 7.431], [-1.901, 1.997, 5.595], [-1.901, 5.894, 5.595], [-1.901, 9.791, 5.595], [-5.798, 5.894, 5.595], [-5.798, 9.791, 5.595], [1.996, 5.894, 5.595], [-0.046, 9.705, 5.501], [-3.943, 5.808, 5.501], [-3.943, 9.705, 5.501], [-3.943, 13.602, 5.501], [-0.046, 1.911, 5.501], [-0.046, 5.808, 5.501], [-1.991, 3.857, 5.5], [-1.991, 7.754, 5.5], [-1.991, 11.651, 5.5], [-5.888, 7.754, 5.5], [1.906, 3.857, 5.5], [1.906, 7.754, 5.5], [-4.264, 16.718, 18.388], [-2.501, 14.166, 17.752], [-0.98, 11.715, 18.549], [-7.174, 16.827, 18.365], [-5.556, 14.082, 17.636], [-3.932, 11.675, 18.555], [-2.279, 9.268, 17.633], [-8.474, 14.26, 18.358], [-6.897, 11.628, 18.557], [-5.353, 9.249, 17.638], [0.331, 14.422, 18.35], [-5.897, 19.449, 18.405], [-5.781, 17.675, 21.053], [-4.17, 15.062, 21.004], [-2.549, 12.519, 21.124], [-0.928, 9.89, 21.054], [-7.085, 15.086, 21.037], [-5.47, 12.503, 21.093], [-3.833, 9.865, 21.048], [-2.237, 7.325, 21.011], [-8.396, 12.5, 21.13], [-2.841, 17.652, 21.075], [-1.282, 15.108, 20.877], [0.377, 12.518, 21.163], [-4.259, 16.83, 23.788], [-2.635, 14.232, 23.788], [-1.011, 11.634, 23.788], [-7.182, 16.83, 23.788], [-5.558, 14.232, 23.788], [-3.934, 11.634, 23.788], [-2.31, 9.036, 23.788], [-8.481, 14.232, 23.788], [-6.857, 11.634, 23.788], [-5.233, 9.036, 23.788], [0.288, 14.232, 23.788], [-5.883, 19.428, 23.788], [-5.774, 17.696, 26.574], [-4.151, 15.098, 26.574], [-2.527, 12.5, 26.574], [-0.903, 9.902, 26.574], [-7.073, 15.098, 26.574], [-5.45, 12.5, 26.574], [-3.826, 9.902, 26.574], [-2.202, 7.304, 26.574], [-8.372, 12.5, 26.574], [-2.852, 17.696, 26.574], [-1.228, 15.098, 26.574], [0.396, 12.5, 26.574]]}, "run_times": ["search of a film's placings with PET-MAD (138 atoms): 115 s on 16 vCPUs (AMD EPYC).", "r²SCAN+rVV10 relaxation of a slab, 5 runs (48 to 138 atoms): 77 to 890 s each on 16 vCPUs (AMD EPYC, Intel Xeon).", "r²SCAN+rVV10 levels of a slab (138 atoms): 167 s on 16 vCPUs (AMD EPYC)."]}